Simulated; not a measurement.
{"formula": "AgCuGa2Te2Se2", "space_group": "C2", "property": "second-order optical susceptibility", "method": {"name": "r²SCAN perturbation theory to third order, for the electrons at low frequency with the ions held, on the structure from r²SCAN+rVV10", "program": "The DFT code, with our own scripts for the figures over directions", "known_error": "The error of these figures isn't known, since our tests against measurement counted no such run."}, "notes": ["The response has local fields but no excitons, and keeps r²SCAN's own gap, which is about 0.6 eV on its k-mesh, though a mesh can miss the band edges.", "Copper's filled 3d levels lie too high in r²SCAN, which often makes the gap far too narrow, so the electrons' response may be several times too large.", "The values leave out spin–orbit coupling.", "The remaining notes are on the crystal's structure and ground state.", "r²SCAN+rVV10 puts Cu's and Ag's filled d levels too high, so such a compound's gap is typically 0.6 to 1.1 eV too narrow, and can close.", "With spin–orbit coupling a gap in r²SCAN+rVV10 is usually too narrow, so it needn't be nearer the real one than the gap without."], "caution": "Some of these results are doubtful; see the notes after them.", "structure": {"cell": {"a": 8.38, "b": 11.56, "c": 5.911, "beta": 134.21}, "sites": [["Ag", "2a", 0, 0, 0], ["Cu", "2b", 0, 0.7792, 0.5], ["Ga", "2a", 0, 0.5096, 0], ["Ga", "2b", 0, 0.2717, 0.5], ["Te", "4c", 0.2378, 0.6477, 0.9853], ["Se", "4c", 0.2315, 0.3855, 0.466]], "relaxed_in": "r²SCAN+rVV10", "starting_structure": "a calculated one from the Materials Project"}, "values": {"powder_d_pm_per_V": null, "largest_d_with_pump_and_harmonic_polarised_alike_pm_per_V": null}, "ground_state": {"method": "r²SCAN+rVV10", "program": "dft", "energy_above_hull_meV_per_atom": 34, "magnetic_order": "none"}, "notes_on_the_results": {"notes": ["This run failed a check, so its figures are only in these notes, as calculated, and aren't given as values. In r²SCAN+rVV10 the least direct gap is only 0.60 eV, under our limit of 0.7 eV, below which a response of third order depends strongly on the gap, and may not be converged.", "d = χ⁽²⁾/2 in pm/V, with x along a, y along b and z normal to both: d₂₃ = −151, d₁₆ = +79.8, d₁₄ = −27.8, d₂₂ = −10.3, and symmetry gives the rest.", "Kurtz and Perry's root mean square over orientations, as for a powder, is 107 pm/V. With the pump and its harmonic polarised alike, d reaches 181 pm/V, at θ = 36° from z and φ = 81° from x.", "The electrons' refractive index at low frequency is 3.138 for light polarised at θ = 69° from z and φ = 0° from x; 3.165 along b; 3.189 at θ = 21° from z and φ = 180° from x (x lies along a, and z is normal to a and b). Miller's ratio, the powder's d over the cube of the mean susceptibility of 9.01, is 0.146 pm/V. The run bounds its own numerical error at 0.11 pm/V in an entry of d."]}, "run_times": {"this_property": ["r²SCAN DFPT Raman tensors and χ⁽²⁾ with their ground state (8 atoms, 4×4×4 k-mesh, 576-point k-mesh for the density and further k-points of its own for the field's response): 26 min on 16 vCPUs (AMD EPYC)."]}}